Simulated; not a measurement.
{"formula": "Ca2Bi", "space_group": "I4/mmm", "property": "thermal expansion", "method": {"name": "the quasi-harmonic approximation to first order (Grüneisen's relation), by finite displacements in r²SCAN+rVV10", "program": "The DFT code for the forces and stresses, with our own scripts for the phonons and their sums", "known_error": "In our test of r²SCAN on 31 insulators without moments, mostly simple and all bonded in three dimensions, the mean coefficient near 300 K was typically 9% from the measured one, and nine in ten were within 20%, while the seven whose axes were compared, all uniaxial, were typically 1 × 10⁻⁶/K off along an axis and 4 at worst, which a crystal that expands more may exceed."}, "notes": ["The phonons are frozen waves at 2 special wavevectors, in supercells of up to 24 atoms, with the crystal pulled and pushed by up to 0.8%.", "The modes and the stiffness are kept as at 0 K, so above 300 K a real crystal's coefficient usually rises further than these do.", "The full quasi-harmonic approximation, which lets the crystal soften as it swells, is no surer than the first order. Here the full approximation takes each frequency as a straight line in the strain. In our test on seven cubic crystals, a fifth to a third of its rise over the first-order value came from that simplification.", "The listed modes are at the volume of 0 K, and their Grüneisen parameters are for pressure from all sides. A single mode's is less sure than a group's, above all at a low frequency.", "Left out are defects, melting and other changes of phase, and any anharmonicity beyond the modes' shift with strain.", "A mean coefficient is over the directions, and at one temperature unless a range is named. The bulk moduli are Reuss's bound. Those at 0 and 300 K are the static lattice's at those temperatures' volumes, so they have only the softening that comes from swelling. The modes are grouped by frequency, and their Grüneisen parameters are weighted by heat capacity. Those, the thermal pressures and any compliances are at the volume of 0 K with zero-point motion, and the mean coefficient is the thermal pressure over three times the modulus there.", "Wavevectors q are in the reciprocal axes of the conventional cell.", "The vibrations are calculated without spin–orbit coupling, which can shift them with such heavy atoms.", "The remaining notes are on the crystal's structure and ground state.", "Without spin–orbit coupling, the gap in r²SCAN+rVV10 of a compound of Pb, Bi or Po can be far wider than the real one, as it is in PbTe and Bi₂Te₃."], "caution": "Some of these results are doubtful; see the notes after them.", "values": {"mean_linear_expansion_at_300_K_1e-6_per_K": 17.3, "expansion_by_axis_at_300_K_1e-6_per_K": {"a": 19.2, "b": 19.2, "c": 13.4}, "thermal_pressure_by_axis_at_300_K_MPa_per_K": {"a": 1.8, "b": 1.8, "c": 1.9}, "compliances_at_0_K_per_TPa": {"S11 + S12": 13.6, "S13": -2.53, "S33": 12.0}, "mean_linear_expansion_by_temperature_1e-6_per_K": {"100 K": 14.0, "200 K": 16.7, "300 K": 17.3, "400 K": 17.5, "500 K": 17.5, "700 K": 17.6, "1000 K": null, "1300 K": null}, "mean_linear_expansion_from_300_to_1000_K_1e-6_per_K": null, "fully_quasi_harmonic_expansion_at_300_K_1e-6_per_K": 18.8, "electrons_part_of_expansion_1e-6_per_K": -0.1, "mean_gruneisen_parameter_at_300_K": 1.45, "mean_frequency_by_third_of_the_modes_cm-1": {"lowest": 61, "middle": 116, "highest": 182}, "gruneisen_parameter_by_third_of_the_modes": {"lowest": 1.2, "middle": 2.0, "highest": 1.2}, "part_of_mean_expansion_by_third_of_the_modes_1e-6_per_K": {"lowest": 4.8, "middle": 7.8, "highest": 4.7}, "thermal_pressure_at_300_K_MPa_per_K": 1.8, "zero_point_swelling_percent_of_volume": 0.45, "volume_at_300_K_Å3_per_atom": 33.13, "density_at_300_K_g_per_cm3": 4.83, "static_bulk_modulus_GPa": 35, "bulk_modulus_at_0_K_GPa": 34, "bulk_modulus_at_300_K_GPa": 33, "heat_capacity_at_constant_pressure_at_300_K_J_per_K_mol_atoms": 24.8, "specific_heat_at_300_K_J_per_g_K": 0.257, "electrons_part_of_heat_capacity_J_per_K_mol_atoms": 0.1, "calculated_wavevectors": [{"at": "q = (1/4, 0, 1/4)", "percent_of_zone": 50.0, "modes_as_cm-1_and_gruneisen_parameter": [[39, 0.8], [40, 1.6], [56, 1.4], [57, 1.3], [62, 1.2], [83, 0.9], [103, 2.5], [109, 2.2], [119, 2.3], [122, 1.9], [133, 1.0], [137, 1.7], [144, 1.1], [154, 1.3], [171, 1.38], [196, 1.23], [210, 0.91], [215, 0.99]]}, {"at": "q = (1/2, 1/4, 1/4)", "percent_of_zone": 50.0, "modes_as_cm-1_and_gruneisen_parameter": [[61, 1.3], [62, 1.4], [63, 1.2], [66, 1.1], [71, 1.1], [75, 0.9], [94, 2.7], [100, 2.4], [106, 1.9], [116, 1.7], [125, 1.4], [131, 1.8], [146, 1.7], [160, 1.3], [169, 1.3], [177, 1.33], [218, 0.91], [224, 1.03]]}]}, "measured": ["Measured: volume 30.71 Å³/atom (diffraction)."], "structure": {"cell": {"a": 4.811, "c": 16.891}, "sites": [["Ca", "4c", 0, 0.5, 0], ["Ca", "4e", 0, 0, 0.1741], ["Bi", "4e", 0, 0, 0.3635]], "relaxed_in": "r²SCAN+rVV10", "starting_structure": "a calculated one from the Materials Project"}, "ground_state": {"method": "r²SCAN+rVV10", "program": "dft", "energy_above_hull_meV_per_atom": 0, "magnetic_order": "none"}, "notes_on_the_results": {"notes": ["As a check, another set that samples the zone more coarsely (2 special wavevectors, in supercells of up to 24 atoms) gives a mean coefficient of 17.2 × 10⁻⁶/K and a mean Grüneisen parameter of 1.44, both at 300 K. Along an axis the two sets' coefficients differ by up to 0.4 × 10⁻⁶/K. Both sets were chosen by the learned potentials PET-OMAD and PET-MAD, which give 19.0 and 20.3 × 10⁻⁶/K for the mean coefficient at 300 K, on structures that the potentials relaxed and DFT didn't.", "By 1000 K its length along an axis has changed by over 1.7%, beyond which this first-order theory isn't trusted. At face value, and if the crystal stays solid, its mean coefficients in 10⁻⁶/K are 17.5 at 1000 K, 17.5 at 1300 K and an average of 17.5 from 300 to 1000 K, none of which is counted as a result.", "In the coarser set of wavevectors, the Grüneisen parameters of the groups of modes differ by up to 0.05, and their mean frequencies by up to 1%.", "No mode at these wavevectors has a negative Grüneisen parameter.", "In DFT the crystal has no imaginary mode at the wavevectors that were calculated for these numbers, near the volume that zero-point motion gives it. The electrons are smeared by 0.25 eV, which can hide an instability that comes from states near the Fermi level. The crystal is stable throughout the zone in the learned potentials PET-OMAD, PET-MAD and PET-OMat, on structures that the potentials relaxed and DFT didn't.", "A separate calculation of its harmonic spectrum, by frozen waves, found no imaginary mode at its own wavevectors."]}, "run_times": {"this_property": ["The learned potential PET-OMAD, relaxation, and quasi-harmonic phonons in supercells (6-atom unit cell): 61 s on 4 vCPUs (AMD EPYC).", "The learned potential PET-MAD, relaxation, and quasi-harmonic phonons in supercells (6-atom unit cell): 64 s on 4 vCPUs (AMD EPYC).", "The learned potential PET-OMat, relaxation, and quasi-harmonic phonons in supercells (6-atom unit cell): 57 s on 4 vCPUs (AMD EPYC).", "r²SCAN+rVV10 single point (6 atoms, 512 k-points): 16 s on 4 vCPUs (AMD EPYC).", "r²SCAN+rVV10 single point, 13 runs (6 atoms, 512 k-points): 16 to 20 s each on 4 vCPUs (AMD EPYC), summing to 3.8 min.", "r²SCAN+rVV10 single point, 96 runs (24 atoms): from 26 s (36 k-points) to 53 s (48 k-points) on 16 vCPUs (AMD EPYC), summing to 57 min.", "Together these used 16 vCPU-hours."]}}